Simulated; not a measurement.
{"formula": "AgAu4Ga2", "space_group": "C2/m", "property": "plasma frequency and Fermi velocity", "method": {"name": "r²SCAN", "program": "The DFT code and BoltzTraP2 26.3.1", "known_error": "In our tests on 28 metals, its plasma frequencies missed the measured ones by 13% in the median and were mostly too high, most of all in the magnets Fe and FeSn, at 1.7 and 2.6 times the measured."}, "notes": ["BoltzTraP2 interpolated the bands from 3525 irreducible k-points. The sums over the Fermi surface are at 300 K, without spin–orbit coupling. The plasma frequency is Drude's, unscreened. All electrons are taken to have one mean free path λ, which isn't calculated. Correlations that make electrons heavier are left out."], "structure": {"cell": {"a": 7.198, "b": 7.107, "c": 5.657, "beta": 119.59}, "sites": [["Ag", "2a", 0, 0, 0], ["Au", "8j", 0.2114, 0.1971, 0.7196], ["Ga", "4i", 0.4558, 0, 0.2189]], "relaxed_in": "r²SCAN", "starting_structure": "a calculated one from the Alexandria database"}, "values": {"plasma_frequency_eV": 5.76, "rms_fermi_velocity_1e5_m_per_s": 9.51, "resistivity_times_mean_free_path_1e-16_ohm_m2": 14.7, "lowest_plasma_frequency_eV": 5.08, "highest_plasma_frequency_eV": 6.58, "resistivity_times_mean_free_path_along_best_axis_1e-16_ohm_m2": 11.7, "resistivity_times_mean_free_path_along_worst_axis_1e-16_ohm_m2": 18.4}, "ground_state": {"method": "r²SCAN", "program": "dft", "energy_above_hull_meV_per_atom": 80, "magnetic_order": "none"}, "notes_on_the_results": {"notes": ["The plasma frequency is 6.58 eV at 12° from the normal to the ab plane, 5.53 along b and 5.08 at 12° from a, with a root mean square of 5.76. On their own k-mesh, these sums have 0.25 states per eV and atom at the Fermi level.", "The resistivity times λ is 11.7 × 10⁻¹⁶ Ω m² at 13° from the normal to the ab plane, 15.7 along b and 18.4 at 13° from a, with a harmonic mean of 14.7."]}, "run_times": {"this_property": ["r²SCAN single point with band energies, 9 runs (7 atoms, 360 k-points): from 10 s (bands at 462 k-points) to 45 s (bands at 1,175 k-points) on 16 vCPUs, summing to 3.5 min.", "BoltzTraP2, band interpolation and Boltzmann transport, 3 runs (7 atoms, 3 bands): from 6 s (160 irreducible k-points) to 14 s (1,208 irreducible k-points) on 4 vCPUs (AMD EPYC), summing to 27 s.", "BoltzTraP2, band interpolation and Boltzmann transport (7 atoms, 3 bands, 3,525 irreducible k-points): 27 s on 32 vCPUs (AMD EPYC).", "Together these used 72 vCPU-minutes."]}}